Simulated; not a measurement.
{"formula": "Ba3ZnNb2O9", "space_group": "P-3m1", "property": "point defect", "of": {"defect": "Ba vacancy", "site": ["Ba", "2d", "1/3", "2/3", 0.3352]}, "method": {"name": "r²SCAN supercell at one k-point, searched from several starting structures in PBEsol, corrected for its size, and set against HSE06's band edges", "program": "VASP 6.6.1, with our DFT code for the band edges and the permittivity, and pydefect 0.10.1 for the correction"}, "notes": ["At a charge of 0 or above, the vacancy's holes can bond the anions around it in many ways. So further starting structures brought those anions together, or moved one towards the empty site. The most promising new structures, if any, were also relaxed in r²SCAN, and count where it finds them clearly lower. A still lower one isn't ruled out.", "The remaining notes are on the crystal's structure and ground state.", "In a wide-gap oxide of Ti, V, Nb, Ta, Mo or W, the gap in r²SCAN is typically 0 to 15% below the measured edge of absorption, by our tests."], "caution": "Some of these results are doubtful; see the notes after them.", "values": {"host_band_gap_eV": 4.35, "stable_charges": [4, 3, -2], "further_charges_may_be_stable": true, "transition_levels": [{"charges": "+4/+3", "above_valence_band_eV": 0.34, "below_conduction_band_eV": 4.01}, {"charges": "+3/-2", "above_valence_band_eV": 0.93, "below_conduction_band_eV": 3.43}], "formation_energy_with_fermi_level_at_valence_band_top_eV": {"+4": 0.35, "+3": 0.69, "+2": 1.63, "+1": 2.89, "0": 3.8, "-2": 5.32}, "formation_energy_with_fermi_level_in_mid_gap_eV": 0.97, "growth_for_these_energies": {"favours_the_defect": "most", "chemical_potentials_from_elements_at_0_K_eV": {"Ba": -5.75}, "in_equilibrium_with": ["O₂ gas at 1000 K and 1 bar", "solid ZnO from the Materials Project", "solid Ba₈ZnNb₆O₂₄ (structure by analogy)"]}, "opposite_growth": {"chemical_potentials_from_elements_at_0_K_eV": {"Ba": -2.03}, "in_equilibrium_with": ["solid BaZn₁₃ from the Materials Project", "solid Ba₄Nb₂O₉ from the Materials Project"], "adds_to_formation_energy_eV": 3.72}, "unpaired_electrons": {"+4": 0, "+3": 1, "-2": 0}, "capture_of_a_carrier": {"charge_before": 3, "captures": "electron", "zero_phonon_line_eV": 3.41, "relaxation_energy_eV": 0.92, "mean_phonon_energy_meV": 85, "huang_rhys_factor": 10.9, "classical_barrier_to_nonradiative_capture_eV": 1.68, "emission_peak_if_radiative_eV": 2.49, "emission_width_at_300_K_eV": 0.68}}, "structure": {"cell": {"a": 5.789, "c": 7.11}, "sites": [["Ba", "1a", 0, 0, 0], ["Ba", "2d", "1/3", "2/3", 0.3352], ["Zn", "1b", 0, 0, 0.5], ["Nb", "2d", "1/3", "2/3", 0.8227], ["O", "3e", 0.5, 0, 0], ["O", "6i", 0.1722, 0.8278, 0.6757]], "relaxed_in": "r²SCAN", "starting_structure": "a calculated one from the Materials Project"}, "ground_state": {"method": "r²SCAN", "program": "our DFT code", "energy_above_hull_meV_per_atom": 0, "magnetic_order": "none"}, "notes_on_the_results": {"notes": ["Charges from +4 to −2 were calculated, in a supercell of 90 atoms whose images lie 10.0 Å apart. There, at one mean-value k-point, away from Γ, VASP relaxed 37 defect structures with PBEsol, and then, with r²SCAN, the best at each charge that the defect held. A relaxation stops, often at its first step in the second functional, once it is predicted to gain under 4 meV more in the first or 8 meV in the second, and that gain is counted. One that runs out of steps may have up to 50 meV left. The size correction (after Kumagai and Oba) uses a static permittivity of 36 to 60 by axis. Of two sites it is on the one that is lowest at a charge of −2, by 0.36 eV in PBEsol. Its other charges were started only there, and on another site its levels may differ.", "Aligned by the mean electrostatic potential, HSE06's valence-band top lies 0.75 eV below r²SCAN's, and its conduction-band bottom 0.31 eV above r²SCAN's, whose gap is 3.29 eV with the supercell's settings. Unless it is said below, a deep level stays put while those edges move, so its depth changes by that edge's shift.", "The level (+3/−2) takes more than one electron at once (negative U), and there the charge +2 lies 0.01 eV higher, +1 lies 0.34 eV higher, 0 lies 0.33 eV higher and −1 lies 0.17 eV higher with its hole self-trapped (and its self-interaction taken out).", "At a charge of −2, its 12 nearest O (at first 2.90 Å away) move about 0.1 Å outwards, and its 4 nearest Nb (at first 3.47 to 3.53 Å away) move about 0.1 Å inwards. At a charge of +3, with one unpaired electron and 78% of the atoms' spin on three O, one O atom nearby moves 2.5 Å, into the empty site, and then has 2 O at 1.38 Å. At a charge of +4, one O atom nearby moves 2.6 Å, into the empty site, and then has 2 O at 1.48 Å, and 5 atoms have between them formed 3 O–O bonds of 1.48 to 1.53 Å.", "At a charge of 0 it or the atoms near it can rearrange, but the best such structure that was found misses being stable by 0.33 eV where it comes nearest: one O atom nearby moves 1.6 Å, and then has 1 O at 1.50 Å.", "At a charge of +3 the defect can capture an electron from the conduction-band bottom, which frees 3.41 eV. The atoms then move, by 2.2 amu^½ Å in mass-weighted distance, and give 0.92 eV to phonons, so the emission peaks at 2.49 eV. Of that relaxation, 0.31 eV is the correction for the cell's size, mostly for the ions' polarisation beyond it. The motion and its forces are only those within the cell. By the forces that set off that motion, the phonons' mean energy is 85 meV, and so the Huang–Rhys factor is 11. That makes the band 0.66 eV wide at half its height in the cold, and 0.68 eV at 300 K. The two states' parabolas cross 1.7 eV up, which is the classical barrier to capture without light. Any error in HSE06's gap passes into these energies. This capture is at the level (+3/+2), 0.94 eV above the valence-band top and 3.41 eV below the conduction-band bottom. That isn't among the levels above, since the state at a charge of +2 misses being stable by 0.01 eV where it comes nearest. In that state, one O atom nearby moves 2.5 Å towards the site, and then has 2 O at 1.48 Å. Stiff modes rule the phonons' mean energy, so the Huang–Rhys factor is a lower bound. The electron is taken from its band's edge, though by this method it first traps itself in this crystal, by 0.17 eV, which would lower the zero-phonon line by as much. In our tests in GaN, this method's emission peaks were 0.15 to 0.9 eV too low.", "With the Fermi level at the valence-band top, Zn on Ba's site and a distant vacancy of Zn together cost 1.2 eV less, so there this vacancy may turn into such a pair.", "With the Fermi level at the valence-band top, the formation energy is 4.57 eV at a charge of −1. By these runs that charge is never stable.", "O₂ is taken as no richer than at 1000 K and 1 bar, and all else is at 0 K. With the Fermi level less than 1.69 eV below the conduction-band bottom its energy is below zero, so it would form until it had pushed the Fermi level back.", "The level (+4/+3) lies inside r²SCAN's own valence band, and would leave the gap if it moved with that edge to HSE06's. By this method, the last hole at a charge of +4 is bound hardly more deeply, if at all, than one that traps itself in the perfect crystal, which gains 0.48 eV with its self-interaction avoided. So it may belong or pass to the host, and that charge may not be stable. Only the nearest neighbours are listed, so longer bonds may be left out. In such a compound of Nb, HSE06's gap may be too wide as well as too narrow, and the levels' depths err with it. The edges' error also passes into the formation energies of charged states, and of those with a shallow or localised carrier."], "on_the_method": {"known_error": "This sort of defect wasn't checked systematically, but donors' levels deeper than 0.1 eV were 0.4 eV from measured ones on average, and anion vacancies' 0.6 eV; formation energies were 0.5 eV off for Schottky and Frenkel pairs, nearly all in halides, and a like calculation of neutral oxygen vacancies was 0.8 eV off."}}, "run_times": {"this_property": ["Our DFT code, r²SCAN single point (15 atoms, 4×4×4 k-mesh): 7 s on 4 vCPUs (AMD EPYC).", "Our DFT code, HSE06 single point with band energies (15 atoms, 36 k-points, bands at 2 k-points): 39 s on 16 vCPUs (AMD EPYC).", "Our DFT code, r²SCAN single point with band energies (15 atoms, 100 k-points, bands at 4 k-points): 12 s on 4 vCPUs (AMD EPYC).", "Our DFT code, r²SCAN DFPT Γ-point phonons, permittivity and Born charges with their ground state (15 atoms, 4×4×4 k-mesh, further k-points of its own for the field's response): 24 s on 16 vCPUs (AMD EPYC).", "pydefect, finite-size charge corrections, 39 runs: 2 to 10 s each on 4 vCPUs, summing to 2.1 min.", "Its runs, timed or not, include those on the perfect crystal, and any on an element, but not those behind its hull of competing phases."]}}